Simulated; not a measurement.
{"formula": "ScHf2Al3", "space_group": "Imma", "property": "electric field gradients and quadrupole couplings", "method": {"name": "r²SCAN", "program": "dft", "known_error": "In our tests on 74 crystals, none a known magnet or with a U, 83 quadrupole couplings lay typically 10% from the measured ones, but small ones can be far off, and in four salts with nearly degenerate d orbitals Fe's Mössbauer splittings were mostly 1.6 to 3 times too large."}, "notes": ["The gradients are for atoms at rest. Vzz is the tensor's principal value of largest size. A coupling is the size of eQVzz/h, for the isotope's tabulated quadrupole moment Q (Stone, IAEA, INDC(NDS)-0833, 2021). A site's number counts its element's sites in the structure's order.", "Spin–orbit coupling is left out, which can move the gradients at and beside Hf. In our tests it moved some heavy elements' by next to nothing, and Bi's in Bi₂Se₃ by over half.", "The gradients are those of the magnetic state, whose order, uneven filling of the orbitals or slight distortion can give a site a gradient or an asymmetry that the structure's symmetry forbids. Where it makes a site's atoms differ, the largest is given. An NQR line leaves out the hyperfine field of that order, which would split it."], "caution": "Some of these results are doubtful; see the notes after them.", "values": {"sites": {"Sc": {"Vzz_1e21_V_per_m2": 0.36, "asymmetry": 0.69, "isotope": "45Sc", "quadrupole_coupling_size_MHz": 1.91, "highest_NQR_line_MHz": 0.388}, "Hf1": {"Vzz_1e21_V_per_m2": 5.84, "asymmetry": 0.87, "isotope": "177Hf", "quadrupole_coupling_size_MHz": 476, "highest_NQR_line_MHz": 93.7}, "Hf2": {"Vzz_1e21_V_per_m2": 10.6, "asymmetry": 0.28, "isotope": "177Hf", "quadrupole_coupling_size_MHz": 865, "highest_NQR_line_MHz": 184}, "Al1": {"Vzz_1e21_V_per_m2": -2.56, "asymmetry": 0.15, "Vzz_axis": "at 41° to its shortest bond (to Hf)", "isotope": "27Al", "quadrupole_coupling_size_MHz": 9.08, "highest_NQR_line_MHz": 2.71}, "Al2": {"Vzz_1e21_V_per_m2": -2.57, "asymmetry": 0.07, "Vzz_axis": "along b", "isotope": "27Al", "quadrupole_coupling_size_MHz": 9.11, "highest_NQR_line_MHz": 2.73}}}, "structure": {"cell": {"a": 4.253, "b": 8.323, "c": 12.745}, "sites": [["Sc", "4e", 0, 0.25, 0.1672], ["Hf", "4e", 0, 0.25, 0.5006], ["Hf", "4e", 0, 0.25, 0.8329], ["Al", "4a", 0, 0, 0], ["Al", "8h", 0, 0.003, 0.6649]], "relaxed_in": "r²SCAN", "starting_structure": "a calculated one from the Alexandria database"}, "ground_state": {"method": "r²SCAN", "program": "dft", "energy_above_hull_meV_per_atom": 71, "magnetic_order": "ferromagnetic"}, "notes_on_the_results": {"notes": ["By Löwdin's projections, Al1's p orbital along the axis of Vzz holds 0.93 electrons, and the two across it 0.73 each on average; Al2's p orbital along the axis of Vzz holds 0.95 electrons, and the two across it 0.74 each on average. These counts move charge from anions to cations, so they compare only between sites with like neighbours, and to about 0.03 electron. In our tests such counts followed large changes of a gradient, but not always those of about 10%.", "At Sc, Hf1 and Hf2, a coarser mesh of k-points may change the gradient by up to a quarter, or by 0.04 × 10²¹ V/m² where it is small.", "Where the asymmetry is near 1, Vzz's sign and axis say little.", "The remaining notes are on the crystal's structure and ground state.", "DFT often gives a metal weak moments that the real one lacks, so this one's may not be real."]}, "run_times": {"this_property": ["r²SCAN single point with electric field gradients, 2 runs (12 atoms, spin-polarised): 66 s (864 k-points) and 1.7 min (400 k-points) on 16 vCPUs.", "r²SCAN single point (12 atoms, 400 k-points, spin-polarised): 52 s on 16 vCPUs (Intel Xeon).", "Together these used 59 vCPU-minutes."]}}